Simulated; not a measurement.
{"formula": "C10H8CdCl2N2", "space_group": "Pban", "property": "spin–orbit splittings at the band edges", "method": {"name": "r²SCAN with spin–orbit coupling", "program": "dft", "known_error": "In our tests on 11 semiconductors with no atom heavier than tellurium, r²SCAN's split-off energies were typically 5% under the measured ones (in Carrier and Wei, arXiv:cond-mat/0403409), while its gaps are usually too narrow, and its spin splittings have had only one test against measurement (Sakano et al., arXiv:1205.3005)."}, "notes": ["The bands, and so the gap, were made self-consistent with spin–orbit coupling, with no atom moved.", "The crystal has an inversion, which with time reversal keeps every level twofold, so no band's spins are split.", "Coordinates of k are in the reciprocal axes of the conventional cell.", "The remaining notes are on the crystal's structure and ground state.", "The gap in r²SCAN+rVV10 is typically 20 to 30% too narrow, by our tests."], "structure": {"origin_choice": 2, "cell": {"a": 11.729, "b": 12.008, "c": 3.721}, "sites": [["N", "4g", 0.0506, 0.25, 0], ["H", "8m", 0.0429, 0.0869, 0.1677], ["H", "8m", 0.1686, 0.5783, 0.1708], ["Cd", "2a", 0.25, 0.25, 0], ["C", "4g", 0.6872, 0.25, 0], ["C", "8m", 0.0079, 0.6585, 0.0904], ["C", "8m", 0.1258, 0.6545, 0.0914], ["Cl", "4j", 0.25, 0.094, 0.5]], "relaxed_in": "r²SCAN+rVV10", "starting_structure": "a measured one from the Crystallography Open Database"}, "values": {"r²SCAN_gap_without_the_coupling_eV": 3.05, "r²SCAN_gap_with_the_coupling_eV": 3.04, "valence_top_at": "near k = (0.17, 0, 0)", "conduction_bottom_at": "zone-boundary point k = (0, 0, 0.5)", "valence_spin_splitting_meV": 0, "valence_spin_splitting_coefficient_α_eV_Å": 0, "conduction_spin_splitting_meV": 0, "conduction_spin_splitting_coefficient_α_eV_Å": 0}, "ground_state": {"method": "r²SCAN+rVV10", "program": "dft", "energy_above_hull_meV_per_atom": 189, "magnetic_order": "none"}, "notes_on_the_results": {"notes": ["Without the coupling, the valence edge at Γ has three levels within 27 meV. With it, the second pair of levels there lies 3.4 meV lower than the first, and the third 38 meV lower. The closest fit to one threefold level has a split-off energy of 30 meV. That doesn't count as a value, since the fit misses one of the levels by 5.9 meV.", "Without the coupling, the conduction edge isn't a threefold level that lies clear of the other bands, so it gets no split-off energy."]}, "run_times": {"this_property": ["r²SCAN single point (46 atoms, 20 k-points): 20 s on 4 vCPUs (AMD EPYC).", "r²SCAN single point (46 atoms, 90 k-points): 13 s on 16 vCPUs (AMD EPYC).", "r²SCAN single point with band energies, 2 runs (46 atoms, 20 k-points): 6 s (bands at 8 k-points) and 17 s (bands at 59 k-points) on 16 vCPUs (AMD EPYC).", "r²SCAN+SOC single point with band energies (46 atoms, 20 k-points, with a search for the band edges over many further k-points): 30 s on 16 vCPUs (AMD EPYC).", "Together these used 19 vCPU-minutes."]}}